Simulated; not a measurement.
{"formula": "La4YSb5", "space_group": "I4/m", "property": "relaxed structure and formation energy", "method": {"name": "r²SCAN+rVV10", "program": "dft"}, "notes": ["A learned potential took the relaxation's first steps, and DFT finished it. No distortion of lower symmetry was looked for, except any that an order of spins or orbitals brings, so the crystal may be unstable against one.", "The values with spin–orbit coupling rest on a further run, with no atom moved. All the others leave it out.", "The hull is built from a list of measured and predicted phases of these elements, in the same method. Most of those were relaxed by a learned potential and then loosely by DFT, which in a few left the potential's cell as it was.", "In our tests the cohesive energies of 22 transition metals missed by 0.4 eV per atom on average, and a compound carries its elements' errors in proportion.", "The states at the Fermi level are averaged over about 0.1 eV.", "A label such as Sb1 counts that element's sites, in the structure's order.", "The formation energy is relative to double hcp La, hcp Y (ferromagnetic in r²SCAN+rVV10, unlike the real metal; the moments lower that metal by about 40 meV per Y atom) and rhombohedral Sb.", "Our list of phases has no other structure of this formula, so none was compared."], "structure": {"cell": {"a": 10.216, "c": 6.473}, "sites": [["La", "8h", 0.2001, 0.4025, 0], ["Y", "2a", 0, 0, 0], ["Sb", "2b", 0, 0, 0.5], ["Sb", "8h", 0.0981, 0.707, 0]], "relaxed_in": "r²SCAN+rVV10", "before_relaxation": {"source": "a calculated one from the Alexandria database", "space_group": "I4/m", "cell": {"a": 10.239, "c": 6.487}, "sites": [["La", "8h", 0.2, 0.4023, 0], ["Y", "2a", 0, 0, 0], ["Sb", "2b", 0, 0, 0.5], ["Sb", "8h", 0.0983, 0.7067, 0]]}}, "values": {"formation_energy_eV_per_atom": -1.484, "energy_above_hull_meV_per_atom": 13, "cohesive_energy_eV_per_atom": 5.01, "band_gap_eV": 0.0, "states_at_fermi_level_per_eV_per_atom": 0.09, "unenhanced_sommerfeld_coefficient_mJ_per_K2_per_mol_of_atoms": 0.2, "density_g_per_cm3": 6.16, "volume_Å3_per_atom": 33.78, "magnetic_order": "none", "formation_energy_with_spin_orbit_eV_per_atom": -1.489, "band_gap_with_spin_orbit_eV": 0.0, "states_at_fermi_level_with_spin_orbit_per_eV_per_atom": 0.11, "dimensions_of_bonding": 3, "is_polar": false, "nearest_neighbours_Å": {"Y–Sb": 3.16, "La–Sb": 3.22}, "neighbours": {"La": "6 Sb at 3.22 to 3.28 Å [octahedron]", "Y": "6 Sb (4 at 3.16 and 2 at 3.24 Å) [octahedron]", "Sb1": "4 La at 3.22 Å and 2 Y at 3.24 Å", "Sb2": "1 Y at 3.16 Å and 5 La (2 at 3.24, 2 at 3.25 and 1 at 3.28 Å)"}, "lowest_mixture_of_other_formulas": [{"formula": "LaSb", "space_group": "Fm-3m", "share_of_atoms": 0.8, "formation_energy_eV_per_atom": -1.52, "structure_is_from": "the Materials Project"}, {"formula": "YSb", "space_group": "Fm-3m", "share_of_atoms": 0.2, "formation_energy_eV_per_atom": -1.405, "structure_is_from": "the Materials Project"}], "energy_above_that_mixture_meV_per_atom": 13}, "notes_on_the_results": {"notes": ["The relaxed crystal is itself among the listed phases, one from Alexandria.", "No lower state came from starting with parallel spins.", "It has no gap, as the valence and conduction bands overlap, by at least 0.31 eV.", "With spin–orbit coupling it has no gap, as the valence and conduction bands overlap by at least 0.50 eV. Without it there is none, as they overlap by at least 0.31 eV. The two overlaps come from different k-points, so a change in them needn't all be the coupling's."], "on_the_method": {"known_error": "On compounds with a large volume per atom in our tests, it missed measured formation enthalpies by 0.06 eV per atom and volumes by 1.7% on average. Its competing phases and elements may have used any of our builds. Put on one zero, their energies agreed within 0.13 meV per atom in nine of ten, but about one magnetic run in fifty ended in another state."}}, "run_times": {"relaxation_and_ground_state": ["The learned potential PET-MAD, first guess at the structure, which DFT may not use (10 atoms): 12 s on 4 vCPUs (AMD EPYC).", "r²SCAN+rVV10 single point, 2 runs (10 atoms): 11 s (96 k-points, light settings) and 20 s (32 k-points, spin-polarised) on 4 vCPUs (AMD EPYC).", "r²SCAN+rVV10 single point, 3 runs (10 atoms): from 8 s (96 k-points, spin-polarised, light settings) to 12 s (256 k-points) on 16 vCPUs (AMD EPYC), summing to 28 s.", "r²SCAN+rVV10 relaxation (10 atoms, 108 k-points, 4 steps): 10 s on 16 vCPUs (AMD EPYC).", "r²SCAN+rVV10 single point with band energies, 3 runs (10 atoms, 160 k-points): from 9 s (bands at 22 k-points) to 26 s (bands at 366 k-points) on 16 vCPUs (AMD EPYC), summing to 50 s.", "r²SCAN+rVV10 single point with density of states (10 atoms, 81 k-points, 648-point k-mesh for the density of states): 12 s on 16 vCPUs (AMD EPYC).", "r²SCAN+rVV10+SOC single point with density of states (10 atoms, 81 k-points, 648-point k-mesh for the density of states): 36 s on 16 vCPUs (AMD EPYC).", "r²SCAN+rVV10+SOC single point with band energies (10 atoms, 81 k-points, bands at 9 k-points): 17 s on 16 vCPUs (AMD EPYC).", "Together these used 44 vCPU-minutes."]}}